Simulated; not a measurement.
{"formula": "BaSrGa3", "space_group": "Cmcm", "property": "surface energy and work function", "of": {"face": "(0 1 0)", "termination": "Ba, with Ga at 1.15 Å beneath it as cut"}, "method": {"name": "r²SCAN on a slab", "program": "dft", "known_error": "In our r²SCAN tests, work functions were 0.2 eV too low on average and up to 0.7 (37 faces of 16 crystals), and five elements' mean surface energies within 21% of measurement; compounds' are untested."}, "notes": ["The surface stress is rough: in our test on one face of a metal, it went from 0.8 to 1.9 N/m with the mesh and the thickness.", "The cut breaks 18.9 Ba–Ba (4.40 Å) and 9.5 Ba–Ga (4.11 Å) bonds per nm², for the two new faces together.", "The slab is bare and stoichiometric. A learned potential (PET-OMat) chose its cut and starting positions, from which r²SCAN relaxed it. A reconstruction may have been missed, and no other thickness was tried."], "caution": "Some of these results are doubtful; see the notes after them.", "values": {"surface_energy_J_per_m2": 0.24, "work_function_eV": 2.11, "tensile_surface_stress_averaged_over_directions_N_per_m": 0.7, "outer_atoms_move_out_from_slab_middle_A": {"Ba": 0.05}}, "structure": {"cell": {"a": 4.846, "b": 28.187, "c": 4.362}, "sites": [["Ba", "4c", 0, 0.1975, 0.25], ["Sr", "4c", 0, 0.9346, 0.25], ["Ga", "4c", 0, 0.3432, 0.25], ["Ga", "4c", 0, 0.5219, 0.25], ["Ga", "4c", 0, 0.6103, 0.25]], "relaxed_in": "r²SCAN", "starting_structure": "a calculated one from the Alexandria database", "slab": {"atoms": 10, "thickness_A": 14.1, "surface_cell": {"a": 4.36, "b": 4.85, "gamma": 90.0}}}, "ground_state": {"method": "r²SCAN", "program": "dft", "energy_above_hull_meV_per_atom": 20, "magnetic_order": "none"}, "notes_on_the_results": {"notes": ["Those differ slightly, which adds to the error of any difference between the runs, and can by itself fail a check.", "The atoms of so soft a crystal can stay where the learned potential left them, with forces under the limit, so the outer atoms' moves are unsure."]}, "run_times": {"this_property": ["The learned potential PET-OMat, first guess at the structure, which DFT may not use (10 atoms): 6 s on 4 vCPUs (AMD EPYC).", "The learned potential PET-OMat, screening and relaxations of candidate slabs, 3 runs (at most 112 atoms): from 1.9 min (1 face) to 4.2 min (15 faces) on 16 vCPUs (AMD EPYC), summing to 8.1 min.", "r²SCAN relaxation in a fixed cell, 4 runs (cell with vacuum): from 14 s (10 atoms, 72 k-points, 4 steps) to 4.8 min (40 atoms, 18 k-points, 9 steps) on 16 vCPUs (Intel Xeon), summing to 9.1 min.", "r²SCAN single point (10 atoms, 156 k-points, cell with vacuum): 80 s on 4 vCPUs (Intel Xeon).", "r²SCAN single point, 6 runs: from 26 s (10 atoms, 819 k-points) to 1.9 min (40 atoms, 36 k-points, cell with vacuum) on 16 vCPUs (Intel Xeon), summing to 7.1 min.", "Together these used 6.5 vCPU-hours.", "These runs were for 4 cuts of its faces together."]}}